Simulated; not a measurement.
{"formula": "NaCaAcCl6", "space_group": "P-31c", "property": "orbital make-up of the electronic states", "method": {"name": "r²SCAN+rVV10, with Löwdin's projections of the states", "program": "our DFT code", "known_error": "In our tests on 61 crystals, our DFT code and VASP agreed within 0.05 eV on a centre and 1 point on a share nine times in ten, but another choice of orbitals often changes a share by 10 to 60% of itself, and typically moves a centre by 0.1 eV, or by 0.3 for an early metal's d and 0.7 for a metal's p."}, "notes": ["Our DFT code projects the states on free atoms' orbitals, made orthogonal by Löwdin's method, and our own script averages over energy, so counts and shares are approximate.", "A shell's centre is the mean energy of the middle 80% of its filled states, over all its element's atoms, and its marks are the means around their 10% and 90% points. Its count includes its share of the bonds, so a formally empty shell has one too.", "Energies are from the valence-band top, and states are counted down to −12 eV, or −17 for Ac 6d and Cl 3p. A shell may have gaps between its marks, so its centre is a mean and needn't be a level. Weight in a distant band can pull a mark far out, and the centre too.", "The shares of the highest filled and the lowest empty state are means over any states that are degenerate with them. Those within 0.3 eV can differ, since a flatter band nearby can outweigh that state.", "The rest of the states lies in shells that aren't named, such as most elements' outer s, or in no orbital, as between the atoms. Most metals' empty p shells aren't projected on, so their neighbours' counts and shares take in part of that weight.", "The empty d shell of Ca is projected on for the shares, and not for the counts.", "The d shells of Ca and Ac are wide enough to take in part of the neighbours' states, so their weight in the filled states can be too high.", "The f shell of Ac is empty in the free atom, so its count is mixed in from other states, and its weight in the filled states depends much on the projection.", "The values leave out spin–orbit coupling.", "The remaining notes are on the crystal's structure and ground state.", "The gap of a halide in r²SCAN+rVV10 is typically 25 to 35% too narrow, by our tests."], "values": {"filled_shells": {"Ac 6d": {"electrons_per_atom": 1.5, "centre_eV": null, "lower_mark_eV": null, "upper_mark_eV": -0.9}, "Ac 5f": {"electrons_per_atom": 0.4, "centre_eV": -1.04, "lower_mark_eV": -4.0, "upper_mark_eV": -0.4}, "Cl 3p": {"electrons_per_atom": 5.6, "centre_eV": -1.12, "lower_mark_eV": -2.0, "upper_mark_eV": -0.3}}, "shares_within_0.3_eV_of_the_valence_band_top_percent": {"Cl 3p": 97, "Ac 6d": 1, "Ac 5f": 1, "the rest": 1}, "shares_within_0.3_eV_of_the_conduction_band_bottom_percent": {"Ac 6d": 61, "Ca 3d": 21, "Cl 3p": 7, "Ac 5f": 1, "the rest": 10}, "shares_of_the_highest_filled_state_percent": {"Cl 3p": 98, "Ac 5f": 2}, "shares_of_the_lowest_empty_state_percent": {"Ac 6d": 60, "Ca 3d": 23, "Cl 3p": 6, "the rest": 11}}, "structure": {"cell": {"a": 7.213, "c": 11.747}, "sites": [["Na", "2b", 0, 0, 0], ["Ca", "2c", "1/3", "2/3", 0.25], ["Ac", "2d", "2/3", "1/3", 0.25], ["Cl", "12i", 0.0175, 0.3483, 0.1236]], "relaxed_in": "r²SCAN+rVV10", "starting_structure": "a calculated one from the Alexandria database"}, "ground_state": {"method": "r²SCAN+rVV10", "program": "our DFT code", "energy_above_hull_meV_per_atom": 100, "magnetic_order": "none"}, "notes_on_the_results": {"notes": ["Part of Ac 6d lies far down, among the s bands, which pull its lower mark down to −13.3 eV, and can pull its centre too, which comes out at −3.88 eV, so neither is given as a value."]}, "run_times": {"this_property": ["Our DFT code, r²SCAN+rVV10 single point with density of states, 2 runs (18 atoms, 48 k-points, 405-point k-mesh for the density of states): 31 to 55 s each on 16 vCPUs (Intel Xeon).", "Of these, the runs added for the analysis of the shells (methods run: r²SCAN+rVV10) used 8.3 vCPU-minutes.", "Of these, the runs added for the analysis of the band edges (methods run: r²SCAN+rVV10) used 15 vCPU-minutes.", "A calculation may also rest on runs that weren't added for it."]}}